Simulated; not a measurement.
{"formula": "CuWO4", "space_group": "P-1", "property": "lattice thermal conductivity", "of": {"temperature_K": 600}, "method": {"name": "the phonons' Boltzmann equation with three-phonon, four-phonon and isotope scattering but none by spins, and wave-like tunnelling between branches, on forces from r²SCAN", "program": "The DFT code, phono3py 4.13 and FourPhonon 1.3, with our own scripts for the force constants", "known_error": "In our test of r²SCAN near 300 K on 44 crystals that are bonded in three dimensions, it lay typically 13% above single crystals' measured values and 50% above polycrystals', and one in ten was off by a factor of 2. None of those was a metal or a magnet, or held hydrogen."}, "notes": ["The conductivity is a mean over directions, for the perfect lattice as it is at 0 K, whether or not that survives to this temperature.", "The force constants were fitted to the forces in 70 randomly displaced supercells, with Born charges found by perturbation theory with PBEsol+U, on the crystal as relaxed in that.", "The forces are those of its antiferromagnetic order at 0 K. Heat that the spins carry is left out, and so is their scattering of phonons. In our test at 300 K, MnF₂, MnO and MnTe, and NiO and Fe₂O₃ with a U, came out at 0.7 to 1.4 times their measured conductivities, but Cr₂O₃ at 3.4 times.", "The strongest bonds set the cubic forces' share, which says little of a loosely held atom.", "The carriers' medians are weighted by the heat that each mode carries, and that of the free path needn't be the product of the other two. These medians follow whichever modes still carry the heat, so more scattering can raise them.", "The carriers' speed along a direction is only its part that way, and the figures that name no direction are of the mean.", "Branches are counted from the lowest at each wavevector.", "The phonons' mesh has 729 wavevectors, and a listed mode's share of the heat is that of all its equivalent wavevectors together. The modes nearest Γ also stand for the longer waves that the mesh misses, so their shares, and those of the lowest frequencies, depend on the mesh. The four-phonon rates are sampled at random, so the lifetime and share of a mode that is scattered mostly that way can be far off.", "Tunnelling between branches is in the conductivity, and is left out of the shares of the heat and of the medians. Tunnelling isn't calculated again for any figure in grains, with one isotope or without four-phonon scattering.", "The grains' walls are taken to scatter every phonon.", "The heat capacity and the diffusivity too are the vibrations' alone.", "Wavevectors q are in the reciprocal axes of the conventional cell.", "The values leave out spin–orbit coupling.", "The remaining notes are on the crystal's structure and ground state.", "r²SCAN can choose the wrong magnetic order, or give one to a crystal that really has none."], "caution": "The crystal's structure or ground state is in some doubt; see the notes after the results.", "values": {"conductivity_W_per_m_K": 3.5, "conductivity_by_axis_W_per_m_K": {"a": 3.0, "b": 4.5, "c": 2.6}, "principal_conductivities_W_per_m_K": [1.6, 3.9, 5.1], "isotopically_pure_conductivity_W_per_m_K": 3.5, "conductivity_in_100_nm_grains_W_per_m_K": 2.9, "lattice_thermal_diffusivity_mm2_per_s": 1.0, "isochoric_heat_capacity_MJ_per_m3_K": 3.4, "heat_carriers": {"median_free_path_nm": 16, "median_speed_km_per_s": 2.6, "median_lifetime_ps": 5.1, "percent_of_heat_capacity_that_carries_half_the_heat": 0.83}, "heat_carriers_along_the_best_direction": {"median_speed_km_per_s": 2.1, "median_lifetime_ps": 4.9, "percent_of_heat_capacity_that_carries_half_the_heat": 0.65}, "heat_carriers_along_the_worst_direction": {"median_speed_km_per_s": 1.2, "median_lifetime_ps": 5.0, "percent_of_heat_capacity_that_carries_half_the_heat": 0.68}, "frequency_below_which_heat_is_carried_cm-1": {"50%": 62, "90%": 290}, "percent_of_heat_by_frequency_cm-1": {"0 to 50": 38, "50 to 100": 33, "100 to 150": 7, "150 to 200": 5, "200 to 250": 3, "250 to 300": 4, "300 to 350": 3, "350 to 400": 2, "400 to 450": 1, "over 450": 5}, "percent_of_heat_by_branch": {"1": 19, "2": 26, "3": 26, "4": 2, "5": 2, "6": 2, "7 to 36": 23}, "modes_that_carry_the_most_heat": [{"branch": 3, "at": "q = (1/9, 0, 0)", "equivalent_wavevectors": 2, "frequency_cm-1": 44, "speed_km_per_s": 5.8, "lifetime_ps": 17, "percent_of_heat": 3.2}, {"branch": 3, "at": "q = (0, 1/9, 0)", "equivalent_wavevectors": 2, "frequency_cm-1": 48, "speed_km_per_s": 6.3, "lifetime_ps": 13, "percent_of_heat": 2.9}, {"branch": 3, "at": "q = (0, 0, 1/9)", "equivalent_wavevectors": 2, "frequency_cm-1": 33, "speed_km_per_s": 5.7, "lifetime_ps": 18, "percent_of_heat": 2.5}, {"branch": 2, "at": "q = (0, 1/9, 0)", "equivalent_wavevectors": 2, "frequency_cm-1": 24, "speed_km_per_s": 3.3, "lifetime_ps": 34, "percent_of_heat": 2.0}, {"branch": 3, "at": "q = (0, 1/9, 1/9)", "equivalent_wavevectors": 2, "frequency_cm-1": 52, "speed_km_per_s": 5.7, "lifetime_ps": 13, "percent_of_heat": 1.9}, {"branch": 2, "at": "q = (0, 0, 1/9)", "equivalent_wavevectors": 2, "frequency_cm-1": 19, "speed_km_per_s": 3.1, "lifetime_ps": 43, "percent_of_heat": 1.7}, {"branch": 2, "at": "q = (1/9, 0, 0)", "equivalent_wavevectors": 2, "frequency_cm-1": 25, "speed_km_per_s": 3.2, "lifetime_ps": 26, "percent_of_heat": 1.5}, {"branch": 3, "at": "q = (1/9, 0, 1/9)", "equivalent_wavevectors": 2, "frequency_cm-1": 39, "speed_km_per_s": 5.3, "lifetime_ps": 10, "percent_of_heat": 1.5}], "heat_capacity_weighted_anharmonic_linewidth_percent_of_frequency": 3.9, "cubic_forces_at_classical_thermal_displacements_percent_of_harmonic": 20, "four_phonon_percent_of_heat_carrying_phonons_scattering": 17, "tunnelling_percent_of_conductivity": 14}, "structure": {"cell": {"a": 4.721, "b": 4.873, "c": 5.872, "alpha": 87.89, "beta": 82.12, "gamma": 87.03}, "sites": [["Cu", "2i", 0.0066, 0.2471, 0.3448], ["W", "2i", 0.4779, 0.2551, 0.8278], ["O", "2i", 0.2348, 0.9038, 0.3806], ["O", "2i", 0.249, 0.4298, 0.6492], ["O", "2i", 0.2836, 0.9482, 0.9104], ["O", "2i", 0.2852, 0.4295, 0.1202]], "relaxed_in": "r²SCAN", "starting_structure": "a measured one from the Crystallography Open Database"}, "ground_state": {"method": "r²SCAN", "program": "dft", "energy_above_hull_meV_per_atom": 4, "magnetic_order": "antiferromagnetic"}, "notes_on_the_results": {"notes": ["The direction of the lowest principal value lies 41° from c.", "The conductivity would be 22% higher without four-phonon scattering, and 1% lower in the relaxation-time approximation.", "Our own correction for the longest sound waves, which phono3py's mesh samples poorly, gives 12% of the conductivity.", "A separate calculation of its harmonic spectrum, by frozen waves, found no imaginary mode at its own wavevectors.", "The remaining notes are on the crystal's structure and ground state.", "Without a U, the gap in r²SCAN of a compound with moments on an open d shell can be several times too narrow."]}, "run_times": {"this_property": ["Drawing of randomly displaced supercells: 3 s on 4 vCPUs (Intel Xeon).", "r²SCAN single point, 74 runs (spin-polarised): from 57 s (72 atoms, 8 k-points) to 11 min (120 atoms, 2×2×2 k-mesh) on 16 vCPUs, summing to 4.3 h.", "PBEsol+U single point, 4 runs (24 atoms, spin-polarised): from 13 s (24 k-points, light settings) to 38 s (36 k-points) on 4 vCPUs (AMD EPYC), summing to 97 s.", "PBEsol+U single point (24 atoms, 150 k-points, spin-polarised): 19 s on 16 vCPUs (AMD EPYC).", "PBEsol+U search for the lowest filling of the orbitals, 2 runs (24 atoms, 12 k-points, spin-polarised, light settings): 12 to 32 s each on 4 vCPUs (AMD EPYC).", "PBEsol+U relaxation (24 atoms, 36 k-points, spin-polarised, 10 steps): 44 s on 16 vCPUs (AMD EPYC).", "PBEsol+U single point with band energies, 3 runs (24 atoms, 150 k-points, spin-polarised): from 22 s (bands at 53 k-points) to 41 s (bands at 156 k-points) on 16 vCPUs (AMD EPYC), summing to 87 s.", "PBEsol+U DFPT permittivity and Born charges with their ground state (24 atoms, 60 k-points, 144-point k-mesh for the field's response in a reduced basis, spin-polarised): 4.5 min on 16 vCPUs (AMD EPYC).", "phono3py and FourPhonon, phonon Boltzmann transport with three-phonon scattering and randomly sampled four-phonon processes, after a fit of force constants to given forces (12 atoms, 729 three-phonon q-points): 13 min on 16 vCPUs (AMD EPYC).", "Together these used 75 vCPU-hours."]}}